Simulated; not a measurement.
{"series": "Ions by the loss of Cl from SbFₙCl, in the gas", "what_changes": "the number of F ligands, n", "about": "These values are gathered from the members' own records, and the series may have further members that aren't given here. A pair of members is compared in the methods that have both. The methods disagree on it if two put it in opposite orders, each by more than any stated margin, and it's otherwise too close to tell if one is within that margin. Signs are counted likewise. A percentage is null where the mean size is within the margin. Agreement between methods doesn't show that they're right.", "quantities": [{"quantity": "the threshold at 0 K of dissociative attachment, with the electron on what is lost, in eV", "methods_and_checks": ["A threshold is the least energy that an electron has to bring for the parts at rest, with no barrier or resonance calculated, and a negative one means that the step gives out energy. Single points in PySCF, in a triple-zeta basis with diffuse functions (quadruple zeta for CCSD(T)), on ωB97X-D3(BJ) structures, with a shared spin–orbit shift and, unless the value is vertical, zero-point energy. A member may never have been made. Each ion has the lowest form that any start reached. Other isomers weren't searched for, and may lie lower. Thresholds of attachment aren't checked against measurements."], "members": [{"member": "e⁻ + SbCl → Sb + Cl⁻", "ωB97M-V": -0.43, "PBE0-D3(BJ)": -0.34, "r²SCAN-D4": -0.35, "B2GP-PLYP-D3(BJ)": -0.43, "CCSD(T)": -0.54}, {"member": "e⁻ + SbFCl → SbF + Cl⁻", "ωB97M-V": -0.24, "PBE0-D3(BJ)": -0.16, "r²SCAN-D4": -0.18, "B2GP-PLYP-D3(BJ)": -0.23, "CCSD(T)": -0.27}, {"member": "e⁻ + SbF2Cl → SbF2 + Cl⁻", "ωB97M-V": 0.01, "PBE0-D3(BJ)": 0.09, "r²SCAN-D4": 0.09, "B2GP-PLYP-D3(BJ)": 0.06, "CCSD(T)": 0.1}], "agreement": {"margin": 0.05, "all methods": {"on_each_member's_sign": {"agree": 2, "disagree": 0, "too_close_to_tell": 1}, "on_each_pair's_order": {"agree": 3, "disagree": 0}}, "PBE0-D3(BJ) against ωB97M-V": {"on_each_member's_sign": {"agree": 2, "disagree": 0, "too_close_to_tell": 1}, "on_each_pair's_order": {"agree": 3, "disagree": 0}, "mean_difference": 0.0833, "mean_absolute_difference_as_percent_of_the_mean_size": 36.8, "mean_absolute_difference_in_changes_between_members_as_percent_of_their_mean_size": 2.3}, "r²SCAN-D4 against ωB97M-V": {"on_each_member's_sign": {"agree": 2, "disagree": 0, "too_close_to_tell": 1}, "on_each_pair's_order": {"agree": 3, "disagree": 0}, "mean_difference": 0.0733, "mean_absolute_difference_as_percent_of_the_mean_size": 32.4, "mean_absolute_difference_in_changes_between_members_as_percent_of_their_mean_size": 4.5}, "B2GP-PLYP-D3(BJ) against ωB97M-V": {"on_each_member's_sign": {"agree": 2, "disagree": 0, "too_close_to_tell": 1}, "on_each_pair's_order": {"agree": 3, "disagree": 0}, "mean_difference": 0.02, "mean_absolute_difference_as_percent_of_the_mean_size": 8.8, "mean_absolute_difference_in_changes_between_members_as_percent_of_their_mean_size": 11.4}, "CCSD(T) against ωB97M-V": {"on_each_member's_sign": {"agree": 2, "disagree": 0, "too_close_to_tell": 1}, "on_each_pair's_order": {"agree": 3, "disagree": 0}, "mean_difference": -0.0167, "mean_absolute_difference_as_percent_of_the_mean_size": 33.8, "mean_absolute_difference_in_changes_between_members_as_percent_of_their_mean_size": 45.5}}}, {"quantity": "the threshold at 0 K of dissociative ionisation, in eV", "methods_and_checks": ["A threshold is the least energy that an electron has to bring for the parts at rest, with no barrier or resonance calculated, and a negative one means that the step gives out energy. Single points in PySCF, in a triple-zeta basis with diffuse functions (quadruple zeta for CCSD(T)), on ωB97X-D3(BJ) structures, with a shared spin–orbit shift and, unless the value is vertical, zero-point energy. A member may never have been made. Each ion has the lowest form that any start reached. Other isomers weren't searched for, and may lie lower. The check that follows covers only the members that are marked as within it. On 16 measured thresholds of dissociative ionisation (of halomethanes, three hydrides and three carbonyls), ωB97M-V is off by a mean of 0.25 eV (2.1%), which passes the limit of 3% that was set beforehand, as do its trends."], "members": [{"member": "e⁻ + SbCl → Sb⁺ + Cl + 2 e⁻", "note": "One determinant may give only part of the spin–orbit lowering of the free Sb⁺, so thresholds that produce it may be too high.", "ωB97M-V": 11.74, "PBE0-D3(BJ)": 11.92, "r²SCAN-D4": 12.09, "B2GP-PLYP-D3(BJ)": 11.68, "CCSD(T)": 11.69}, {"member": "e⁻ + SbFCl → SbF⁺ + Cl + 2 e⁻", "ωB97M-V": 11.91, "PBE0-D3(BJ)": 12.03, "r²SCAN-D4": 12.13, "B2GP-PLYP-D3(BJ)": 11.85, "CCSD(T)": 11.86}, {"member": "e⁻ + SbF2Cl → SbF2⁺ + Cl + 2 e⁻", "ωB97M-V": 12.26, "PBE0-D3(BJ)": 12.31, "r²SCAN-D4": 12.37, "B2GP-PLYP-D3(BJ)": 12.19, "CCSD(T)": 12.21}], "agreement": {"margin": 0.05, "all methods": {"on_each_member's_sign": {"agree": 3, "disagree": 0}, "on_each_pair's_order": {"agree": 2, "disagree": 0, "too_close_to_tell": 1}}, "PBE0-D3(BJ) against ωB97M-V": {"on_each_member's_sign": {"agree": 3, "disagree": 0}, "on_each_pair's_order": {"agree": 3, "disagree": 0}, "mean_difference": 0.117, "mean_absolute_difference_as_percent_of_the_mean_size": 1.0, "mean_absolute_difference_in_changes_between_members_as_percent_of_their_mean_size": 25.0}, "r²SCAN-D4 against ωB97M-V": {"on_each_member's_sign": {"agree": 3, "disagree": 0}, "on_each_pair's_order": {"agree": 2, "disagree": 0, "too_close_to_tell": 1}, "mean_difference": 0.227, "mean_absolute_difference_as_percent_of_the_mean_size": 1.9, "mean_absolute_difference_in_changes_between_members_as_percent_of_their_mean_size": 46.2}, "B2GP-PLYP-D3(BJ) against ωB97M-V": {"on_each_member's_sign": {"agree": 3, "disagree": 0}, "on_each_pair's_order": {"agree": 3, "disagree": 0}, "mean_difference": -0.0633, "mean_absolute_difference_as_percent_of_the_mean_size": 0.5, "mean_absolute_difference_in_changes_between_members_as_percent_of_their_mean_size": 1.9}, "CCSD(T) against ωB97M-V": {"on_each_member's_sign": {"agree": 3, "disagree": 0}, "on_each_pair's_order": {"agree": 3, "disagree": 0}, "mean_difference": -0.05, "mean_absolute_difference_as_percent_of_the_mean_size": 0.4, "mean_absolute_difference_in_changes_between_members_as_percent_of_their_mean_size": 0.0}}}, {"quantity": "the threshold at 0 K of dissociative attachment, with the electron on what remains, in eV", "methods_and_checks": ["A threshold is the least energy that an electron has to bring for the parts at rest, with no barrier or resonance calculated, and a negative one means that the step gives out energy. Single points in PySCF, in a triple-zeta basis with diffuse functions (quadruple zeta for CCSD(T)), on ωB97X-D3(BJ) structures, with a shared spin–orbit shift and, unless the value is vertical, zero-point energy. A member may never have been made. Each ion has the lowest form that any start reached. Other isomers weren't searched for, and may lie lower. Thresholds of attachment aren't checked against measurements."], "members": [{"member": "e⁻ + SbCl → Sb⁻ + Cl", "ωB97M-V": 2.09, "PBE0-D3(BJ)": 2.13, "r²SCAN-D4": 2.14, "B2GP-PLYP-D3(BJ)": 2.11, "CCSD(T)": 2.0}, {"member": "e⁻ + SbFCl → SbF⁻ + Cl", "ωB97M-V": 2.03, "PBE0-D3(BJ)": 2.09, "r²SCAN-D4": 2.16, "B2GP-PLYP-D3(BJ)": 2.06, "CCSD(T)": 1.99}, {"member": "e⁻ + SbF2Cl → SbF2⁻ + Cl", "ωB97M-V": 2.19, "PBE0-D3(BJ)": 2.27, "r²SCAN-D4": 2.39, "B2GP-PLYP-D3(BJ)": 2.23, "CCSD(T)": 2.22}], "agreement": {"margin": 0.05, "all methods": {"on_each_member's_sign": {"agree": 3, "disagree": 0}, "on_each_pair's_order": {"agree": 2, "disagree": 0, "too_close_to_tell": 1}}, "PBE0-D3(BJ) against ωB97M-V": {"on_each_member's_sign": {"agree": 3, "disagree": 0}, "on_each_pair's_order": {"agree": 2, "disagree": 0, "too_close_to_tell": 1}, "mean_difference": 0.06, "mean_absolute_difference_as_percent_of_the_mean_size": 2.9, "mean_absolute_difference_in_changes_between_members_as_percent_of_their_mean_size": 25.0}, "r²SCAN-D4 against ωB97M-V": {"on_each_member's_sign": {"agree": 3, "disagree": 0}, "on_each_pair's_order": {"agree": 2, "disagree": 0, "too_close_to_tell": 1}, "mean_difference": 0.127, "mean_absolute_difference_as_percent_of_the_mean_size": 6.0, "mean_absolute_difference_in_changes_between_members_as_percent_of_their_mean_size": 93.7}, "B2GP-PLYP-D3(BJ) against ωB97M-V": {"on_each_member's_sign": {"agree": 3, "disagree": 0}, "on_each_pair's_order": {"agree": 2, "disagree": 0, "too_close_to_tell": 1}, "mean_difference": 0.03, "mean_absolute_difference_as_percent_of_the_mean_size": 1.4, "mean_absolute_difference_in_changes_between_members_as_percent_of_their_mean_size": 12.5}, "CCSD(T) against ωB97M-V": {"on_each_member's_sign": {"agree": 3, "disagree": 0}, "on_each_pair's_order": {"agree": 2, "disagree": 0, "too_close_to_tell": 1}, "mean_difference": -0.0333, "mean_absolute_difference_as_percent_of_the_mean_size": 2.5, "mean_absolute_difference_in_changes_between_members_as_percent_of_their_mean_size": 75.0}}}]}